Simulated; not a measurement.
{"formula": "PrHI2", "space_group": "R3m", "property": "refractive index and optical absorption", "method": {"name": "r²SCAN+rVV10 by independent particles, moved to HSE06's gap, without excitons, local fields, phonons or spin–orbit coupling", "program": "our DFT code", "known_error": "We have no test with 4f electrons held in the core, and in our tests on 54 other crystals with direct gaps over 1.2 eV, it missed the refractive index measured below the gap by 3% on average."}, "notes": ["Local fields would lower the index and the absorption most for light polarised perpendicular to its layers. In our tests on four layered semiconductors, that index less the one within the layers was 0.2 to 0.6 too high, so a large birefringence may be half the real one, and a small one many times too small or of the wrong sign. If p, d or f levels of I form a band edge, spin–orbit coupling mixes them, which can shrink the spread between polarisations. The 4f electrons of Pr are held in the core, so every transition from or to them is missing, and the real crystal can absorb light below these onsets.", "The onsets share the error of HSE06's gap. In our tests on six semiconductors with 4f electrons in the core, HSE06's gap was narrower than the measured one, mostly an edge of absorption, by 0.35 eV on average and by up to 0.6.", "Coordinates of k are in the reciprocal axes of the conventional cell.", "The remaining notes are on the crystal's structure and ground state.", "Pr is calculated as trivalent, with its 4f electrons held in the core, so their moment and levels are left out. Its PAW file is pslibrary's, regenerated with an added f projector that was set by agreement with VASP.", "The gap in r²SCAN+rVV10 is usually too narrow, but the 4f levels that are left out, above all Pr's and Tb's, can really lie inside a wide gap, and make the real one narrower still.", "With spin–orbit coupling a gap in r²SCAN+rVV10 is usually too narrow, so it needn't be nearer the real one than the gap without.", "The ground state's values with spin–orbit coupling are our DFT code's without it, plus the changes that VASP finds in r²SCAN, since our DFT code can't add it with our PAW files that hold 4f electrons in the core."], "caution": "Some of these results are doubtful; see the notes after them.", "values": {"refractive_index_at_long_wavelengths": 2.29, "electronic_permittivity": 5.25, "refractive_index_at_589_nm": 2.4, "refractive_index_at_589_nm_by_polarisation": {"across c": 2.42, "along c": 2.38}, "birefringence_at_long_wavelengths": 0.024, "birefringence_at_589_nm": 0.038, "abbe_number": 16, "onset_of_direct_absorption_at_1_per_μm_eV": 3.92, "onset_above_band_gap_eV": 0.26, "onset_of_direct_absorption_at_10_per_μm_eV": 4.01, "direct_absorption_at_589_nm_per_μm": 0, "efficiency_of_an_ideal_solar_cell_0.5_μm_thick_by_direct_absorption_percent": 0.1}, "structure": {"cell": {"a": 4.147, "c": 23.381}, "sites": [["Pr", "3a", 0, 0, 0], ["H", "3a", 0, 0, 0.3333], ["I", "3a", 0, 0, 0.5736], ["I", "3a", 0, 0, 0.7597]], "relaxed_in": "r²SCAN+rVV10", "starting_structure": "a calculated one from the Open Quantum Materials Database"}, "ground_state": {"method": "r²SCAN+rVV10", "program": "our DFT code", "energy_above_hull_meV_per_atom": 0, "magnetic_order_without_4f_moments": "none"}, "notes_on_the_results": {"notes": ["Every transition is moved up by 0.42 eV, which makes the least direct gap 3.92 eV, as in HSE06. The band gap in HSE06 is 3.65 eV, and without phonons nothing is absorbed between the two.", "The transition across r²SCAN+rVV10's least direct gap, at a point near k = (0.01, 0.02, 1.43), is allowed: its Kane energy 2|p|²/m is 4.66 eV, as a mean over polarisations (7.0 across c and 0.00 along c). That is summed over the 2 transitions within about 0.03 eV of the lowest. Another strong transition lies only 0.08 eV higher, and isn't counted.", "Some polarisation reaches 1 per μm at 3.92 eV, and at 4.00 eV all of them do, a spread of 0.09 eV. By axis, it is first reached at 3.92 eV across c and 4.00 eV along c.", "Up to 11 eV, the mean ε₂, smoothed by 0.1 eV, has peaks of 12 at 5.9 eV and 4.9 at 9.4 eV.", "Spin–orbit coupling, which is left out, narrows the least direct gap by an estimated 0.16 eV, and may move the onsets by as much.", "The remaining notes are on the crystal's structure and ground state.", "The ground state's band edges weren't searched for again with spin–orbit coupling, so its gap with that may be too wide."]}, "run_times": {"this_property": ["Our DFT code, HSE06 single point with band energies (4 atoms, 49 k-points, bands at 4 k-points): 32 s on 16 vCPUs (Intel Xeon).", "Our DFT code, r²SCAN+rVV10 single point with independent-particle optics (4 atoms, 196 k-points, 50 bands, k·p interpolation between the k-points): 45 s on 4 vCPUs (Intel Xeon).", "Our DFT code, r²SCAN+rVV10 single point with independent-particle optics (4 atoms, 196 k-points, 1 k-point for the optics, 15 empty bands): 31 s on 4 vCPUs (Intel Xeon).", "Together these used 14 vCPU-minutes."]}}